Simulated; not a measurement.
{"formula": "Ba2La2MnW2O12", "space_group": "R-3m", "property": "a calculation that gave no result", "of": {"calculation": "the vibrations' shifts with pressure"}, "method": {"name": "the vibrations' shifts with pressure, for the crystal as relaxed in r²SCAN+U (U = 1.7 eV on Mn and 3 eV on W)", "program": "dft"}, "notes": ["The remaining notes are on the crystal's structure and ground state.", "In our tests on oxides of divalent Mn or Ni, the gap in r²SCAN with a U was mostly too narrow, by up to 1.8 eV.", "r²SCAN+U can choose the wrong magnetic order, or give one to a crystal that really has none."], "structure": {"cell": {"a": 5.719, "c": 27.394}, "sites": [["Ba", "6c", 0, 0, 0.1336], ["La", "6c", 0, 0, 0.2942], ["Mn", "3a", 0, 0, 0], ["W", "6c", 0, 0, 0.4202], ["O", "18h", 0.1517, 0.8483, 0.6277], ["O", "18h", 0.1655, 0.8345, 0.4513]], "relaxed_in": "r²SCAN+U (U = 1.7 eV on Mn and 3 eV on W)", "starting_structure": "a calculated one from the Materials Project"}, "ground_state": {"method": "r²SCAN+U", "program": "dft", "energy_above_hull_meV_per_atom": 41, "magnetic_order": "antiferromagnetic"}, "notes_on_the_results": {"notes": ["No shifts with pressure are given, since the cell has a strain that costs next to nothing."]}, "run_times": {"this_calculation": ["r²SCAN+U relaxation in a fixed cell, 5 runs (38 atoms, 80 k-points, spin-polarised): from 2.9 min to 4.0 min (both of those: 10 steps) on 16 vCPUs (AMD EPYC), summing to 16 min."]}}